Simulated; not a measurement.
{"formula": "Ti5B6", "space_group": "Cmmm", "property": "optical response and colour of a metal", "method": {"name": "r²SCAN", "program": "dft", "known_error": "In our tests on 21 metals, its reflectance near 633 nm missed the measured one by 4 percentage points in the median, but by 19 to 28 in copper, TiN and AuAl₂, and in an earlier test by 38 in VN."}, "notes": ["The spectrum is that of independent particles, without local fields or spin–orbit coupling. The free electrons' damping isn't calculated, but taken as 0.1 eV. The transitions between bands are smeared by 0.1 eV, and their lifetimes, which would smooth peaks and dips, are left out.", "A reflectance is a flat surface's at normal incidence, and the colour is that of its mirror reflection in daylight. They and ε are means over polarisations. The film is free-standing and has that mean ε, and the sunlight is AM1.5G. The sphere is far smaller than the wavelength, and a value for a range is a mean over photon energy.", "The lowest plasmon is taken as the first energy at which ε₁ rises through zero with an ε₂ under 2, or under 5 if that zero is sharp. The strongest peak of energy loss can lie far higher. Over 8 eV ε₁ often grazes zero, so the plasmon can be many eV wide, and another zero could have counted. Its energy hasn't been tested against measurement."], "structure": {"cell": {"a": 3.037, "b": 22.204, "c": 3.265}, "sites": [["Ti", "2a", 0, 0, 0], ["Ti", "4i", 0, 0.3857, 0], ["Ti", "4j", 0, 0.1948, 0.5], ["B", "4i", 0, 0.2722, 0], ["B", "4j", 0, 0.0816, 0.5], ["B", "4j", 0, 0.4603, 0.5]], "relaxed_in": "r²SCAN", "starting_structure": "a calculated one, made by putting other elements into a structure from the Materials Project or the Crystallography Open Database and relaxing it with the learned potential PET-OMat"}, "values": {"unscreened_plasma_energy_of_free_electrons_eV": 3.95, "least_unscreened_plasma_energy_over_polarisations_eV": 2.65, "polarisation_of_plasmon_and_onset": "along a", "lowest_plasmon_eV": 21.55, "interband_onset_eV": null, "reflectance_percent": {"450 nm": 48, "550 nm": 47, "633 nm": 46, "650 nm": 46}, "permittivity_at_633_nm": {"ε1": 7.1, "ε2": 17}, "interband_ε2": {"0.5 eV": 37, "0.75 eV": 30, "1 eV": 26, "1.25 eV": 18, "1.5 eV": 17, "2 eV": 16, "3 eV": 16, "5 eV": 8.6}, "colour_CIELAB": {"L*": 74, "a*": 1, "b*": -1, "C*": 1}, "sunlight_absorbed_by_an_opaque_piece_percent": 48, "daylight_through_a_10_nm_film_percent": 26, "width_of_hyperbolic_range_eV": 0.0, "absorption_of_a_small_sphere_in_water_um2_per_um3": {"400 to 700 nm": 12, "700 to 1350 nm": 6.6}, "mean_interband_ε2_from_800_to_2500_nm": 24}, "ground_state": {"method": "r²SCAN", "program": "dft", "energy_above_hull_meV_per_atom": 3, "magnetic_order": "none"}, "notes_on_the_results": {"notes": ["The free electrons' plasma energy is 3.95 eV (5.5 along a, 2.7 along b and 3.1 along c). The plasmon is given for light polarised along a, where the crystal conducts best. That polarisation's ε₁ first rises through zero at 1.35 eV, but with an ε₂ of 14 that is too damped to count as a plasmon. The lowest zero that is sharp, or has little loss, is the plasmon at 21.55 eV.", "For light polarised along a, the ε₂ of the transitions between bands is already over 1 at 0.3 eV, the lowest energy that is looked at, so no onset is given. A clear window, in which it stays under 1 just above the plasmon, is looked for only where the plasmon lies under 5 eV.", "At 633 nm, depending on the polarisation, it reflects 48% along a, 47% along b and 43% along c, a contrast of 5 points.", "The absorption of a small sphere of it in water has no strong, clear peak between 0.5 and 5 eV, but rises to 52 μm² per μm³ by 5 eV. The sphere's plasmon needs ε₁ near −3.5 and a small ε₂.", "From 4.61 eV to 5.29 eV, ε₁ is negative for one polarisation and positive for another, and that is the widest of several such stretches. But to count as hyperbolic it has to be larger in size than ε₂ in both, and no such range is 0.05 eV wide. Within that stretch it comes nearest at 4.87 eV, where ε is −0.93 + 7.7i along a, 1.1 + 8.9i along b and −0.74 + 9.3i along c."]}, "run_times": {"this_property": ["r²SCAN single point with independent-particle optics (11 atoms, 630 k-points, 63 empty bands): 12 min on 4 vCPUs (AMD EPYC)."]}}